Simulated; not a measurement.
{"material": "LaOsSi3", "space_group": "I4mm (107)", "method": "Plane-wave PAW DFT in our DFT code, on a perfect, fully ordered crystal, which may really be disordered, or stable only at another pressure or temperature. The main method, r²SCAN, relaxed it at 0 K within its space group, and searched its primitive cell for a lower electronic or magnetic state. Its Fermi surface is in r²SCAN, PBEsol, LAK (the meta-GGA of Lebeda, Aschebrock and Kümmel), HSE06 and r²SCAN with spin–orbit coupling, all from that structure and any moments, with no further search. Spin–orbit coupling is left out unless it's named. The interpolated bands were cut into sheets at a row of energies, for a thermal mean at 295 K, and Chambers's formula was summed over the electrons' semiclassical orbits on them, without magnetic breakdown. Except in any section on phonons, the scattering isn't calculated. Every state is assumed to have either the same mean free path λ or the same relaxation time, whose size then cancels from the weak-field Hall coefficient.", "definitions": "The Hall tensor R is that of E = (R B) × J, and is negative for electrons. Its mean is a third of its trace. The Hall density is 1/|eR|, from that mean, and counts the carriers only for a single round pocket. ρλ is the resistivity times an equal path, and its mean is that of the mean conductivity. The Hall mobility is the size of the mean R over the mean resistivity, so in an anisotropic metal it mixes directions. It's left out where the anisotropy is extreme, or puts it above the mobility for every choice of axes. The ballistic conductance is per area of the named plane. x lies along a, y in the plane of a and b, and z at right angles to both.", "tests": "Our tests, as shares of a Hall tensor's largest component (or of 0.5e-10 m³/C, if that is more), for assumed scattering: in the main method, finer meshes and sheets moved about 4,000 metals' tensors at 0 K by a median 0.3%, about one in 100 by over 10%, and the worst by 56%. Our own sum over the triangles stands in for the orbits where the usual sheets failed, where ρλ differs over tenfold between directions, or where the tensors at 0 and 295 K lie very far apart. In PBEsol, VASP with BoltzTraP2 repeated 131 cells of up to 8 atoms within a median 2.5% for equal paths and 5% for equal times, though a tenth were over about 20% off, and the worst 73%. The finer settings moved the mean transverse magnetoresistance at 100 T nm by a median 0.3% of itself and up to 20%, where it's over 0.001%. HSE06's k-mesh is twice as coarse as the others', and neither it nor the phonons' meshes were tested.", "lab_check": "Our Hall coefficients missed their lab check, which was fixed beforehand for equal paths. In 15 nonmagnetic compounds at room temperature, two of them silicides and none an aluminide, the main method's differed from the measured ones by a median 59%, with one sign wrong, and 5 of 14 elements' signs were wrong too. For equal times the compounds' differed by 57%, with no sign wrong. With the phonons' own scattering they differed by 39%, with no sign wrong, in the 14 that gave a value. Most of the measurements are of films or were read off figures, and three doubtful ones were left out. Other studies of three of our worst misses, which we looked for only afterwards, differ from those used by up to tenfold and lie nearer to ours, so these figures may overstate our errors up to twofold.", "series": ["Crystals in I4mm with 1 La, 1+2 Si and 1 X in the primitive cell: Hall coefficients"], "with_the_phonons'_scattering": "Its phonons weren't calculated, so its stability is unchecked too.", "Hall_coefficient_at_295_K_for_assumed_scattering_1e-10_m3_C": {"r²SCAN": {"equal_mean_free_paths": {"field along a": 1.3, "field along c": 1.5, "mean": 1.37}, "equal_relaxation_times": {"field along a": 2.37, "field along c": 2.65, "mean": 2.46}}, "PBEsol": {"equal_mean_free_paths": {"field along a": 1.17, "field along c": 1.51, "mean": 1.28}, "equal_relaxation_times": {"field along a": 2.5, "field along c": 2.91, "mean": 2.63}}, "LAK": {"equal_mean_free_paths": {"field along a": 1.56, "field along c": 1.39, "mean": 1.5}, "equal_relaxation_times": {"field along a": 2.44, "field along c": 2.53, "mean": 2.47}}, "HSE06": {"equal_mean_free_paths": {"field along a": 1.07, "field along c": 1.86, "mean": 1.33}, "equal_relaxation_times": {"field along a": 1.88, "field along c": 2.78, "mean": 2.18}}, "r²SCAN with spin–orbit coupling": {"equal_mean_free_paths": {"field along a": 1.51, "field along c": 1.46, "mean": 1.49}, "equal_relaxation_times": {"field along a": 2.64, "field along c": 2.08, "mean": 2.46}}}, "its_mean_for_equal_paths": {"sign": "All 5 methods with a value have it positive, though they share that assumption.", "range_across_methods_1e-10_m3_C": 0.22, "as_percent_of_their_mean_size": 16.0}, "from_that_mean": {"r²SCAN": {"sign": "as of holes", "Hall_density_1e22_per_cm3": 4.56, "Hall_density_per_atom": 0.837, "Hall_mobility_for_each_nm_of_path_cm2_V_s": 0.778}, "PBEsol": {"sign": "as of holes", "Hall_density_1e22_per_cm3": 4.87, "Hall_density_per_atom": 0.894, "Hall_mobility_for_each_nm_of_path_cm2_V_s": 0.728}, "LAK": {"sign": "as of holes", "Hall_density_1e22_per_cm3": 4.15, "Hall_density_per_atom": 0.761, "Hall_mobility_for_each_nm_of_path_cm2_V_s": 0.856}, "HSE06": {"sign": "as of holes", "Hall_density_1e22_per_cm3": 4.69, "Hall_density_per_atom": 0.862, "Hall_mobility_for_each_nm_of_path_cm2_V_s": 0.738}, "r²SCAN with spin–orbit coupling": {"sign": "as of holes", "Hall_density_1e22_per_cm3": 4.19, "Hall_density_per_atom": 0.768, "Hall_mobility_for_each_nm_of_path_cm2_V_s": 0.829}}, "by_band_in_r²SCAN_for_equal_paths": {"about": "The bands near the Fermi level, upwards in energy, but for those with next to no part. Two that a screw axis sticks together on a face of the zone count as one.", "bands": [{"percent_of_the_conductivity": 22.4, "part_of_the_mean_Hall_coefficient_1e-10_m3_C": 1.58}, {"percent_of_the_conductivity": 69.2, "part_of_the_mean_Hall_coefficient_1e-10_m3_C": 1.81}, {"percent_of_the_conductivity": 8.4, "part_of_the_mean_Hall_coefficient_1e-10_m3_C": -2.02}]}, "magnetoresistance": {"about": "The rise of the resistivity in a field, in % and to no finer than 0.001, for equal paths. It depends only on the field times the path. A mean is over fields and currents along x, y and z. These values have no lab check.", "transverse_mean": {"r²SCAN": {"100 T nm": 0.6, "1000 T nm": 24.0}, "PBEsol": {"100 T nm": 0.62, "1000 T nm": 25.0}, "LAK": {"100 T nm": 0.61, "1000 T nm": 24.0}, "HSE06": {"100 T nm": 0.58, "1000 T nm": 24.0}, "r²SCAN with spin–orbit coupling": {"100 T nm": 0.63, "1000 T nm": 24.0}}, "longitudinal_mean": {"r²SCAN": {"100 T nm": 0.19, "1000 T nm": 6.2}, "PBEsol": {"100 T nm": 0.2, "1000 T nm": 6.8}, "LAK": {"100 T nm": 0.2, "1000 T nm": 6.5}, "HSE06": {"100 T nm": 0.17, "1000 T nm": 6.3}, "r²SCAN with spin–orbit coupling": {"100 T nm": 0.21, "1000 T nm": 6.6}}, "in_r²SCAN_at_100_T_nm": {"field along x": {"current along x": 0.23, "current along y": 0.76, "current along z": 0.66}, "field along y": {"current along x": 0.76, "current along y": 0.23, "current along z": 0.66}, "field along z": {"current along x": 0.38, "current along y": 0.38, "current along z": 0.12}}}, "Fermi_surface": {"r²SCAN": {"rho_lambda_1e-16_ohm_m2": {"along a": 22.4, "along c": 12.3, "mean": 17.6}, "mean_speed_1e5_m_s": 6.12, "ballistic_conductance_1e15_S_m2": {"(001)": 0.523, "(100)": 0.368, "(110)": 0.354, "(101)": 0.4, "(111)": 0.374}}, "PBEsol": {"rho_lambda_1e-16_ohm_m2": {"along a": 22.4, "along c": 12.3, "mean": 17.6}, "mean_speed_1e5_m_s": 5.79, "ballistic_conductance_1e15_S_m2": {"(001)": 0.524, "(100)": 0.367, "(110)": 0.356, "(101)": 0.399, "(111)": 0.375}}, "LAK": {"rho_lambda_1e-16_ohm_m2": {"along a": 22.3, "along c": 12.3, "mean": 17.6}, "mean_speed_1e5_m_s": 6.19, "ballistic_conductance_1e15_S_m2": {"(001)": 0.521, "(100)": 0.369, "(110)": 0.356, "(101)": 0.399, "(111)": 0.375}}, "HSE06": {"rho_lambda_1e-16_ohm_m2": {"along a": 23.0, "along c": 12.6, "mean": 18.0}, "mean_speed_1e5_m_s": 6.93, "ballistic_conductance_1e15_S_m2": {"(001)": 0.512, "(100)": 0.359, "(110)": 0.344, "(101)": 0.391, "(111)": 0.364}}, "r²SCAN with spin–orbit coupling": {"rho_lambda_1e-16_ohm_m2": {"along a": 23.0, "along c": 12.5, "mean": 18.0}, "mean_speed_1e5_m_s": 5.71, "ballistic_conductance_1e15_S_m2": {"(001)": 0.51, "(100)": 0.357, "(110)": 0.344, "(101)": 0.391, "(111)": 0.366}}}, "at_0_K": {"Hall_coefficient_1e-10_m3_C": {"r²SCAN": {"equal_mean_free_paths": {"field along a": 1.66, "field along c": 1.11, "mean": 1.48}, "equal_relaxation_times": {"field along a": 2.4, "field along c": 2.68, "mean": 2.5}}}, "largest_change_of_a_component_with_finer_meshes_and_sheets_in_r²SCAN": {"equal_mean_free_paths": {"1e-10_m3_C": 0.002, "percent_of_the_largest_component": 0.1}, "equal_relaxation_times": {"1e-10_m3_C": 0.001, "percent_of_the_largest_component": 0.0}}}, "copper_calculated_likewise": {"Hall_coefficient_at_295_K_1e-10_m3_C": {"with_the_phonons'_scattering": {"r²SCAN": -0.399, "PBEsol": -0.389, "RPBE": -0.477}, "equal_mean_free_paths": {"r²SCAN": -0.357, "PBEsol": -0.358, "LAK": -0.35, "HSE06": -0.375}, "equal_relaxation_times": {"r²SCAN": -0.452, "PBEsol": -0.453, "LAK": -0.444, "HSE06": -0.472}}, "transverse_magnetoresistance_at_100_T_nm_percent": {"r²SCAN": 0.027, "PBEsol": 0.027, "LAK": 0.027, "HSE06": 0.028}}, "structure_in_r²SCAN": {"conventional_cell": {"lengths_A": [4.2845, 4.2845, 9.9988], "angles_deg": [90.0, 90.0, 90.0]}, "primitive_vectors_A": [[-2.1423, 2.1423, 4.9994], [2.1423, -2.1423, 4.9994], [2.1423, 2.1423, -4.9994]], "fractional_sites": [["La", 0.0002, 0.0002, 0.0], ["Os", 0.3428, 0.3428, 0.0], ["Si", 0.5785, 0.5785, 0.0], ["Si", 0.7378, 0.2378, 0.5], ["Si", 0.2378, 0.7378, 0.5]]}, "run_times": ["r²SCAN relaxation of the crystal, with a search for lower electronic states, in our DFT code (5 atoms): 848 s on 32 vCPUs (Intel Xeon).", "r²SCAN Fermi sheets at 295 K, with their orbits in a magnetic field, in our DFT code (5 atoms): 63 s on 16 vCPUs (Intel Xeon).", "r²SCAN Fermi sheets at 0 K, with their orbits in a magnetic field, in our DFT code, 2 runs (5 atoms): 52 to 69 s each on 16 vCPUs (AMD EPYC, Intel Xeon).", "PBEsol Fermi sheets at 295 K, with their orbits in a magnetic field, in our DFT code (5 atoms): 87 s on 16 vCPUs (Intel Xeon).", "LAK Fermi sheets at 295 K, with their orbits in a magnetic field, in our DFT code (5 atoms): 54 s on 16 vCPUs (AMD EPYC).", "HSE06 Fermi sheets at 295 K, with their orbits in a magnetic field, in our DFT code (5 atoms): 104 s on 16 vCPUs (Intel Xeon).", "r²SCAN with spin–orbit coupling Fermi sheets at 295 K, with their orbits in a magnetic field, in our DFT code (5 atoms): 342 s on 16 vCPUs (Intel Xeon)."]}